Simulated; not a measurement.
{"formula": "Ho5Sb3", "space_group": "P6_3/mcm", "property": "surface energy and work function", "of": {"face": "(1 0 -1 1)", "terminations": ["Sb, with Ho at 0.14 Å beneath it as cut", "2 Ho, with Sb at 0.67 Å beneath it as cut"]}, "method": {"name": "r²SCAN+rVV10 on a slab", "program": "our DFT code", "known_error": "In our r²SCAN tests on four faces of Fe and Ni, work functions were 0.25 to 1.0 eV too low, and Fe's mean surface energy matched measurement; other magnets' are untested."}, "notes": ["The slab was started in the crystal's magnetic order, and no other was tried at the face.", "The surface stress is rough: in our test on one face of a metal, it went from 0.8 to 1.9 N/m with the mesh and the thickness.", "The cut breaks 20.6 Ho–Ho (3.10 to 3.80 Å) and 19.4 Ho–Sb (3.02 to 3.34 Å) bonds per nm², for the two new faces together.", "The slab's two sides differ, so its energy and stress are their means, and any pair of numbers is in the order of the terminations.", "The slab is bare and stoichiometric. A learned potential (PET-OMat) chose its cut and starting positions, from which r²SCAN+rVV10 relaxed it, with its middle held. A reconstruction may have been missed, and no other thickness was tried.", "The values leave out spin–orbit coupling.", "The remaining notes are on the crystal's structure and ground state.", "Ho is calculated as trivalent, with its 4f electrons held in the core, so their moment and levels are left out. Its PAW file is pslibrary's, regenerated with an added f projector that was set by agreement with VASP.", "The ground state's values with spin–orbit coupling are our DFT code's without it, plus the changes that VASP finds in r²SCAN, since our DFT code can't add it with our PAW files that hold 4f electrons in the core."], "caution": "The crystal's structure or ground state is in some doubt; see the notes after the results.", "structure": {"cell": {"a": 8.867, "c": 6.207}, "sites": [["Ho", "4d", "1/3", "2/3", 0], ["Ho", "6g", 0.2475, 0, 0.25], ["Sb", "6g", 0.6121, 0, 0.25]], "relaxed_in": "r²SCAN+rVV10", "starting_structure": "a calculated one from the Materials Project", "slab": {"atoms": 48, "thickness_A": 14.5, "surface_cell": {"a": 8.87, "b": 10.82, "gamma": 65.8}}}, "values": {"mean_surface_energy_J_per_m2": 1.28, "work_function_eV": [3.37, 3.07], "mean_tensile_surface_stress_averaged_over_directions_N_per_m": 1.3, "outer_atoms_move_out_from_slab_middle_A": [{"Sb": -0.02}, {"Ho": {"least": -0.4, "greatest": -0.27}}]}, "ground_state": {"method": "r²SCAN+rVV10", "program": "our DFT code", "energy_above_hull_meV_per_atom": 0, "magnetic_order_without_4f_moments": "ferromagnetic", "kind_of_order_is_decided_in_this_method": false}, "notes_on_the_results": {"notes": ["Another cut of this face gives 1.27 J/m².", "The remaining notes are on the crystal's structure and ground state.", "Learned potentials relaxed some other structures of this formula and put them higher, and DFT didn't calculate them, so one may still be lower.", "The magnetic order is undecided, since a rougher run with opposed spins, which are slight within the atomic spheres, ended near or below parallel spins and wasn't followed up. DFT often gives a metal weak moments, outside its 4f shells, that the real one lacks, so this one's may not be real. In the real crystal, ordered 4f spins can induce such weak moments, and set their order."]}, "run_times": {"this_property": ["The learned potential PET-OMat, first guess at the structure, which DFT may not use (16 atoms): 8 s on 4 vCPUs (AMD EPYC).", "The learned potential PET-OMat, screening and relaxations of candidate slabs, 3 runs (at most 96 atoms): from 43 s (1 face) to 1.9 min (11 faces) on 16 vCPUs, summing to 3.5 min.", "Our DFT code, r²SCAN+rVV10 relaxation in a fixed cell, 5 runs (spin-polarised, cell with vacuum): from 82 s (32 atoms, 25 k-points, 5 steps) to 15 min (48 atoms, 20 k-points, 5 steps) on 16 vCPUs (AMD EPYC), summing to 29 min.", "Our DFT code, r²SCAN+rVV10 single point, 8 runs (spin-polarised): from 42 s (16 atoms, 539 k-points) to 24 min (48 atoms, 35 k-points, cell with vacuum) on 16 vCPUs (AMD EPYC), summing to 47 min.", "Together these used 21 vCPU-hours.", "These runs were for 5 cuts of its faces together."]}}